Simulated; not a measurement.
{"formula": "RaCuP2O7", "space_group": "P-1", "property": "refractive index and optical absorption", "method": {"name": "r²SCAN by independent particles, moved to HSE06's gap, without excitons, local fields, phonons or spin–orbit coupling", "program": "dft", "known_error": "We have no test on magnets, and in our tests on 54 other crystals with direct gaps over 1.2 eV, it missed the refractive index measured below the gap by 3% on average."}, "notes": ["The onsets share the error of HSE06's gap. In our tests on nine magnetic oxides of copper, HSE06's gap was always wider than the measured one, by 1.4 eV on average.", "The remaining notes are on the crystal's structure and ground state.", "Nearly all the compounds of Ra from which the hull is built are copies of like elements' compounds, so a missing competing phase is likelier than usual.", "r²SCAN can choose the wrong magnetic order, or give one to a crystal that really has none."], "caution": "Some of these results are doubtful; see the notes after them.", "structure": {"cell": {"a": 5.241, "b": 7.559, "c": 7.766, "alpha": 102.94, "beta": 90.94, "gamma": 95.65}, "sites": [["Ra", "2i", 0.1997, 0.2755, 0.4257], ["Cu", "2i", 0.1824, 0.1418, 0.9024], ["P", "2i", 0.2897, 0.6956, 0.9038], ["P", "2i", 0.3051, 0.7643, 0.2751], ["O", "2i", 0.0807, 0.8833, 0.2888], ["O", "2i", 0.0911, 0.8364, 0.9201], ["O", "2i", 0.227, 0.5381, 0.7501], ["O", "2i", 0.2711, 0.6232, 0.0851], ["O", "2i", 0.2927, 0.6548, 0.4154], ["O", "2i", 0.4358, 0.1211, 0.718], ["O", "2i", 0.4367, 0.2121, 0.0953]], "relaxed_in": "r²SCAN", "starting_structure": "a guess, made by putting other elements into another crystal's structure, with its cell estimated from like compounds, by learned potentials and a fit to DFT's volumes"}, "values": {"refractive_index_at_long_wavelengths": 1.67, "electronic_permittivity": 2.8, "refractive_index_at_589_nm": 1.69, "refractive_index_at_589_nm_by_polarisation": {"along b": 1.64, "nearly perpendicular to the ab plane": 1.69, "perpendicular to the bc plane": 1.75}, "birefringence_at_long_wavelengths": 0.095, "birefringence_at_589_nm": 0.111, "abbe_number": 51, "onset_of_direct_absorption_at_1_per_μm_eV": 4.37, "onset_above_band_gap_eV": 0.04, "onset_of_direct_absorption_at_10_per_μm_eV": 4.58, "direct_absorption_at_589_nm_per_μm": 0, "efficiency_of_an_ideal_solar_cell_0.5_μm_thick_by_direct_absorption_percent": 0.0}, "ground_state": {"method": "r²SCAN", "program": "dft", "energy_above_hull_meV_per_atom": 0, "magnetic_order": "antiferromagnetic"}, "notes_on_the_results": {"notes": ["Every transition is moved up by 2.49 eV, which makes the least direct gap 4.37 eV, as in HSE06. The band gap in HSE06 is 4.33 eV, and without phonons nothing is absorbed between the two.", "The transition across r²SCAN's least direct gap is forbidden or nearly so: its Kane energy 2|p|²/m is under 0.01 eV. No transition at that point up to 3.0 eV higher has a mean Kane energy of 1 eV.", "The polarisations' onsets lie close together: their spread, from where one reaches 1 per μm to where all do, is 0.04 eV.", "Up to 11 eV, the mean ε₂, smoothed by 0.1 eV, has peaks of 0.83 at 4.6 eV, 1.3 at 5.9 eV and 0.74 at 8.6 eV.", "The shift exceeds the gap that it corrects, so the strength of the absorption near the edge is uncertain. Where that absorption is strong, the index is uncertain too, even at long wavelengths. In a magnet one shift for all transitions is crude, and those within an ion's own shell, which colour many such crystals, are missing. Local fields, which are strong in a molecule or a molecular ion, would lower the index most along its bonds, and can halve the birefringence.", "The remaining notes are on the crystal's structure and ground state.", "Without a U, the gap in r²SCAN of a compound with moments on an open d shell can be several times too narrow."]}, "run_times": {"this_property": ["HSE06 single point with band energies (44 atoms, 8 k-points, bands at 1 k-point, spin-polarised): 55 s on 32 vCPUs (Intel Xeon).", "r²SCAN single point with independent-particle optics, 2 runs (44 atoms, 72 k-points, spin-polarised): 3.7 min (1 k-point for the optics, 82 empty bands) and 2.2 h (149 empty bands, k·p interpolation between the k-points) on 16 vCPUs (Intel Xeon).", "Together these used 36 vCPU-hours."]}}